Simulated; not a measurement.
{"formula": "CsP4N7", "space_group": "Pnma", "property": "dielectric response", "method": {"name": "r²SCAN perturbation theory, at 0 K", "program": "dft", "known_error": "In our tests against measurements, in r²SCAN, electronic permittivities of main-group and closed-shell compounds were typically 4% too high (65 crystals), and static ones under 20 were 4% off (85, mostly measured at room temperature)."}, "notes": ["The indices and the reflectance, at normal incidence, hold well below the gap and above the vibrations, and the polarisability is by Clausius and Mossotti's relation. A single permittivity is a mean over directions, and the single index and the reflectance follow from the mean electronic permittivity. The principal indices are listed lowest first, and the birefringence is their spread.", "Tensors have x along a and y in the plane of a and b, and a Born tensor is that of the atom at its site's listed position, with a row for each direction of the field. An element's sites are numbered in the structure's order.", "The listed frequencies are harmonic, at Γ and transverse, with each degenerate set given once. Stability away from Γ wasn't calculated.", "The remaining notes are on the crystal's structure and ground state.", "The gap in r²SCAN is typically 20 to 30% too narrow, by our tests."], "caution": "The crystal's structure or ground state is in some doubt; see the notes after the results.", "values": {"static_permittivity": 8.3, "electronic_permittivity": 4.1, "ionic_permittivity": 4.2, "refractive_index": 2.02, "principal_refractive_indices": [2.007, 2.03, 2.035], "birefringence": 0.028, "reflectance_below_the_gap": 0.115, "electronic_polarisability_Å3_per_formula_unit": 17.9, "static_permittivity_tensor": [[8.72, 0, 0], [0, 8.06, 0], [0, 0, 8.11]], "electronic_permittivity_tensor": [[4.12, 0, 0], [0, 4.14, 0], [0, 0, 4.03]], "born_charges_e": [{"site": "Cs", "mean": 1.43, "tensor": [[1.47, 0, -0.07], [0, 1.44, 0], [-0.08, 0, 1.38]]}, {"site": "P1", "mean": 4.35, "tensor": [[4.17, -0.19, -0.5], [0.51, 5.07, 0.66], [0.09, -0.1, 3.8]]}, {"site": "P2", "mean": 3.96, "tensor": [[4.27, 0.56, 0.27], [0.2, 3.51, 0.12], [-0.1, 0.32, 4.1]]}, {"site": "N1", "mean": -2.7, "tensor": [[-1.62, 0, 0.09], [0, -4.95, 0], [0.13, 0, -1.52]]}, {"site": "N2", "mean": -2.62, "tensor": [[-3.57, 1.32, 0.26], [1.1, -2.54, 0.08], [0.26, 0.02, -1.74]]}, {"site": "N3", "mean": -2.51, "tensor": [[-1.87, 0.39, 0.5], [0.22, -2.46, -1.03], [0.42, -0.99, -3.2]]}, {"site": "N4", "mean": -2.55, "tensor": [[-2.93, 0.59, 0.51], [0.46, -1.83, 0.38], [0.1, 0.6, -2.89]]}], "infrared_active_frequencies_cm-1": [87, 92, 112, 116, 122, 133, 214, 218, 225, 262, 303, 313, 322, 323, 361, 369, 395, 404, 406, 443, 448, 459, 473, 475, 483, 486, 492, 512, 578, 636, 647, 699, 735, 743, 753, 774, 775, 786, 833, 848, 854, 858, 884, 915, 917, 1176, 1219, 1219, 1266, 1321, 1342, 1352], "permittivity_that_each_adds": [0.0, 0.01, 0.17, 0.18, 0.15, 0.0, 0.0, 0.0, 0.0, 0.0, 0.03, 0.0, 0.09, 0.02, 0.05, 0.01, 0.01, 0.09, 0.01, 0.01, 0.04, 0.15, 0.39, 0.3, 0.23, 0.12, 0.11, 0.16, 0.03, 0.03, 0.08, 0.05, 0.0, 0.02, 0.04, 0.2, 0.01, 0.22, 0.0, 0.0, 0.0, 0.3, 0.14, 0.03, 0.09, 0.36, 0.0, 0.11, 0.12, 0.0, 0.03, 0.0], "other_optical_frequencies_cm-1": [76, 78, 82, 90, 92, 95, 101, 131, 147, 157, 167, 176, 182, 189, 193, 217, 222, 229, 232, 259, 271, 297, 315, 324, 331, 335, 341, 351, 356, 359, 379, 385, 389, 411, 420, 422, 432, 450, 459, 467, 472, 473, 474, 478, 501, 503, 503, 520, 554, 568, 578, 598, 606, 610, 686, 687, 706, 727, 747, 762, 772, 782, 789, 796, 817, 818, 825, 850, 855, 887, 887, 903, 910, 922, 936, 985, 1175, 1183, 1198, 1199, 1200, 1204, 1236, 1252, 1253, 1259, 1295, 1336, 1356], "highest_polar_longitudinal_frequency_cm-1": 1373}, "structure": {"cell": {"a": 10.002, "b": 12.46, "c": 4.727}, "sites": [["Cs", "4c", 0.1441, 0.25, 0.222], ["P", "8d", 0.0886, 0.6292, 0.2169], ["P", "8d", 0.1573, 0.5005, 0.7252], ["N", "4c", 0.379, 0.25, 0.7951], ["N", "8d", 0.0577, 0.0959, 0.6805], ["N", "8d", 0.1169, 0.6049, 0.8908], ["N", "8d", 0.2019, 0.5456, 0.3914]], "relaxed_in": "r²SCAN", "starting_structure": "a calculated one from the Materials Project"}, "ground_state": {"method": "r²SCAN", "program": "dft", "energy_above_hull_meV_per_atom": 0, "magnetic_order": "none"}, "notes_on_the_results": {"notes": ["Of the 4.20 that the ions add to the mean permittivity, 0.39 comes from the vibration at 473 cm⁻¹ (kinetic energy 70% N and 30% P) and 0.36 from that at 1176 cm⁻¹ (81% N and 19% P). The lowest vibration that adds 0.1 or more is at 112 cm⁻¹ (64% Cs, 20% P and 16% N), and adds 0.17. The polar vibrations' mean frequency, weighted by what each adds and taken over inverse squares, is 293 cm⁻¹.", "The lowest optical vibration's kinetic energy is 92% Cs, and the highest one's 82% N and 18% P.", "The structure's symmetry forbids piezoelectricity.", "The remaining notes are on the crystal's structure and ground state.", "Learned potentials relaxed some other structures of this formula and put them higher, and DFT didn't calculate them, so one may still be lower."]}, "run_times": {"this_property": ["r²SCAN DFPT Γ-point phonons, permittivity and Born charges with their ground state (48 atoms, 16 k-points, further k-points of its own for the field's response): 6.0 min on 4 vCPUs (Intel Xeon 6975P-C)."]}}